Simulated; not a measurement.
{"subject": "Diffusion of one Ti adatom on diamond(111), with one H on each top C atom", "series": ["Adatoms on diamond(111), with one H on each top C atom, in which the adatom changes"], "substrate": "The cell has C₉₆H₃₂ and one adatom, in 10.06 × 10.06 Å at 120°, and is 22.3 Å high. The slab was cut from the bulk crystal, with 3 bilayers and an H-capped back. The lowest bilayer and its H are held. Its lattice constants are r²SCAN+rVV10's. The clean slab was relaxed in each semilocal method, also from one random shake, which found nothing lower by over 0.02 eV.", "method": {"r²SCAN+rVV10": "Plane-wave PAW in the DFT code, with a cutoff of 510 eV (the middle of a smooth one), 2 × 2 k-points centred on Γ, Gaussian smearing of 0.01 eV extrapolated to zero, and a dipole correction. Spin is collinear, with a free moment. Each site and saddle is converged to 0.03 eV/Å on DFT's own forces, and each saddle's DFT curvature along its path is negative or nearly zero, unless a doubt says otherwise. Forces had an SCF tolerance of 1e-6 eV an atom, which is looser than the default. Each energy had the default, and the program's search for lower electronic states.", "rev-vdW-DF2": "Converged in the same way in the same cell, with a cutoff of 510 eV. Its points began at r²SCAN+rVV10's, and it had no search of its own for other sites or paths.", "PBEsol": "Converged in the same way in the same cell, with a cutoff of 510 eV. Its points began at r²SCAN+rVV10's, and it had no search of its own for other sites or paths.", "HSE06+D3(BJ)": "Single points on r²SCAN+rVV10's structures, at 510 eV, with the search for lower electronic states. D3 has its published weights, under which its coefficients can jump along a path, so the barriers are HSE06's without it. Only each route's highest saddle was repeated.", "search": "The learned potential PET-MAD-S v1.6.0, corrected to this case's 99 r²SCAN+rVV10 points, proposed the structures. From 6 unlike places it found 3 sites and traced 3 paths between sites. Exchange with the surface's atoms isn't covered. Every energy here is DFT's, but which sites a saddle joins, and the stability of each point in other directions, rest on that corrected potential. Two uncorrected potentials also relaxed starts on and between the surface's caps. DFT tried 4 proposals of theirs, which gave no site under the lowest until then. Routes that stop at a minimum beneath the surface weren't sought.", "left_out": "The energies have no zero-point or thermal part, and no spin–orbit coupling. The cell is neutral, and the surface has no defects but those named."}, "known_errors": ["Against 87 measured barriers on flat faces, mostly of metals, r²SCAN+rVV10's median error is 26% (0.08 eV), more often too high than too low, which misses our mark of 20%. Between cases that share an adatom or a substrate and differ by over 0.1 eV, it has the right order in 169 of 186 pairs, with a mean error of 47% of the mean difference. The measurements have errors too, and those of different laboratories sometimes differ severalfold. Only 9 of them aren't on metals (Ge(001), Si(001), TiO2(110), graphene), and there the median error is 31% (0.09 eV), or 26% in PBEsol.", "Against 26 measured adsorption energies of metal atoms, nearly all on metals, r²SCAN+rVV10's median error is 26% (0.53 eV; always guessing the measured median gives 15%), and it binds too strongly in 21. That misses our mark of 10%.", "A harder search from other starts, begun on another potential, was made for 19 random cases of this sort (4 slower ones, on the less symmetric faces above all, had not ended, and may do worse). It changed 1 of 18 barriers by over 0.03 eV (+0.12 eV), and 3 more had a value in only one of the searches. Rearranged structures are only met by chance, and it met one over 0.1 eV below the usual search's lowest in 4 of those cases. In one its lowest site was 0.1 eV (3%) lower.", "Thicker or wider slabs of this sort weren't tried with an adatom."], "meanings": "An adsorption energy is from the clean slab and the free atom, and is negative where the atom binds. A barrier for hopping is the highest saddle on the lowest route that was found from the adatom's lowest site to a copy of it, less that site's energy. A structure counts as rearranged, and not as a site, if an atom of the slab has left its place, or if the adatom lies over 2 Å below where it would touch the slab from above (by covalent radii). Hydrogen isn't counted in that height, and at a site the hydrogens may have turned, and one may have left its atom, by up to 4.2 Å.", "doubts": ["Some of these results are doubtful; see the notes after them."], "energies_eV": {"barrier for hopping, in the easiest direction": {"r²SCAN+rVV10": 0.003, "rev-vdW-DF2": 0.005, "PBEsol": 0.002, "HSE06": 0.004}, "adsorption energy at the search's lowest site, which is only metastable": {"r²SCAN+rVV10": -0.311, "rev-vdW-DF2": -0.287, "PBEsol": -0.249, "HSE06+D3(BJ)": -0.451}, "adsorption energy in a structure with a surface bond to H opened": {"r²SCAN+rVV10": -0.825, "rev-vdW-DF2": -1.023, "PBEsol": -1.055}}, "agreement_between_methods": ["The barrier for hopping spans 0.003 eV among these 4 methods.", "The adsorption energy spans 0.202 eV among these 4 methods, or 62% of their mean size.", "The adsorption energy in a structure with a surface bond to H opened spans 0.230 eV among these 3 methods, or 24% of their mean size.", "They agree on the sign of each energy that more than one of them gives."], "rates_per_second": {"about": "At 25, 100, 250 and 400 °C, for crossing one copy of that saddle from the site that its barrier counts from, by transition-state theory with no tunnelling or recrossing. The prefactors haven't been checked against measurements, and an error of 0.1 eV in a barrier changes a rate 49-fold at 25 °C and 5.6-fold at 400 °C.", "hopping, in the easiest direction": {"prefactor": "6.2e12, 7.8e12, 1.1e13, 1.4e13 (assumed to be kT/h, so these rates may be tenfold off or more)", "note": "The barrier is under 3 kT from 25 °C in r²SCAN+rVV10, rev-vdW-DF2, PBEsol and HSE06. The motion is then no longer by separate hops, and the rate is only a scale.", "r²SCAN+rVV10": "5.5e12, 7.1e12, 1.0e13, 1.3e13", "rev-vdW-DF2": "5.1e12, 6.7e12, 9.8e12, 1.3e13", "PBEsol": "5.7e12, 7.3e12, 1.0e13, 1.4e13", "HSE06": "5.3e12, 6.9e12, 1.0e13, 1.3e13", "fastest_over_slowest": "1.1, 1.1, 1.1, 1.1"}}, "routes_in_r²SCAN+rVV10": {"barrier for hopping, in the easiest direction": "Routes of this height span the whole plane. On the corrected potential one of them has 2 moves, of 1.0 and 1.5 Å, and advances by (-1.3, 2.2) Å."}, "sites_and_saddles_in_r²SCAN+rVV10": {"lowest site": {"nearest_neighbours_A": "1 H at 2.41, 1 H at 2.83, 1 H at 2.93, 1 H at 3.39, 1 C at 3.47", "height_over_the_clean_slab's_outermost_atom_A": 2.24, "most_displaced_atom_of_the_slab": "H, by 0.02 Å", "adatom's_Bader_charge_e": 0.1, "adatom's_Hirshfeld_moment_muB": 3.69, "cell's_moment_muB": 4.0, "highest_filled_and_lowest_empty_level_at_the_sampled_k_points_from_the_vacuum_eV": {"r²SCAN+rVV10": [-2.96, -1.74], "HSE06+D3(BJ)": [-3.5, -1.88]}, "atoms_around_the_adatom_A": "Ti 0.00 0.00 0.00; H 0.84 0.34 -2.24; H -1.69 0.33 -2.24; H -0.44 -1.84 -2.24; H -0.44 2.50 -2.24; C 0.82 0.33 -3.35; H 2.07 -1.85 -2.24; C -1.70 0.33 -3.35; C -0.44 -1.85 -3.35; H 2.07 2.50 -2.24; C -0.44 1.06 -3.83; H 3.33 0.33 -2.24; C 0.82 -1.12 -3.83; H -2.95 -1.85 -2.24"}, "saddle of the hop": {"energy_over_the_lowest_site_eV": 0.003, "nearest_neighbours_A": "1 H at 2.54, 1 H at 2.66, 1 H at 2.92, 1 H at 3.35, 1 C at 3.56, 1 C at 3.65", "height_over_the_clean_slab's_outermost_atom_A": 2.25, "most_displaced_atom_of_the_slab": "H, by 0.01 Å", "adatom's_Bader_charge_e": 0.1, "adatom's_Hirshfeld_moment_muB": 3.69, "cell's_moment_muB": 4.0, "highest_filled_and_lowest_empty_level_at_the_sampled_k_points_from_the_vacuum_eV": {"r²SCAN+rVV10": [-2.97, -1.76], "HSE06+D3(BJ)": [-3.5, -1.9]}, "adatom's_rough_share_of_the_motion_along_the_path": 1.0, "atoms_around_the_adatom_A": "Ti 0.00 0.00 0.00; H -0.29 -1.14 -2.24; H 0.97 1.04 -2.25; H -1.54 1.04 -2.25; H 2.22 -1.13 -2.25; C -0.29 -1.13 -3.36; C 0.97 1.04 -3.36; H -2.80 -1.13 -2.24; C -1.55 1.04 -3.35; H -0.29 3.22 -2.25; C 0.97 -0.41 -3.84; H 0.97 -3.31 -2.24; C -1.55 -0.41 -3.84; C 2.22 -1.14 -3.35"}, "structure with a surface bond to H opened": {"found": "Apart from the search, by a relaxation that began with the atom inside such a bond. Here one C–H bond has gone from 1.10 to 3.36 Å, with that H 1.77 Å from the adatom. Any other method relaxed this structure.", "nearest_neighbours_A": "1 H at 1.77, 1 C at 2.14", "height_over_the_clean_slab's_outermost_atom_A": 1.01, "most_displaced_atom_of_the_slab": "H, by 2.33 Å, with its neighbours 1 Ti at 1.77 Å", "adatom's_Hirshfeld_moment_muB": 1.84, "atoms_around_the_adatom_A": "Ti 0.00 0.00 0.00; H 0.60 1.20 1.16; C 0.22 0.43 -2.09; H -1.07 -1.79 -1.00; H 1.50 -1.77 -1.00; H -2.31 0.42 -1.00; C 0.23 -1.02 -2.60; C -1.04 -1.75 -2.12; H 2.75 0.43 -1.00; H -1.03 2.61 -1.01; C -1.03 1.15 -2.59; C 1.49 -1.75 -2.12; C -2.29 0.43 -2.12; H 1.48 2.61 -1.00; C 1.48 1.15 -2.59; C 2.74 0.43 -2.11; C -1.03 2.61 -2.11; C -2.29 -1.02 -2.60; C 1.48 2.61 -2.11; C 2.74 -1.02 -2.60; H 0.23 -3.93 -1.01; H -3.55 -1.75 -1.01"}}, "clean_surface": {"band_edges_on_a_Γ_centred_3x3_mesh_from_the_vacuum_eV": {"r²SCAN+rVV10": [-3.81, -0.71], "HSE06+D3(BJ)": [-4.24, -0.72]}, "the_same_at_the_k_points_of_the_adatom's_runs,_which_can_miss_the_edges": {"r²SCAN+rVV10": [-3.81, -0.7], "HSE06+D3(BJ)": [-4.24, -0.72]}}, "free_atom": {"moment_muB": {"r²SCAN+rVV10": 4.0, "rev-vdW-DF2": 3.5, "PBEsol": 4.0, "HSE06+D3(BJ)": 2.0}, "note": "Each is that method's lowest state, while the real atom has 2 unpaired electrons (by ASE's table)."}, "notes_on_the_results": {"doubts": ["The search's lowest site opens no bond of the surface's caps. A separate start, with the atom inside one of the surface's bonds to H, ended with one C–H bond open, 0.51 eV lower in r²SCAN+rVV10. So any barriers are those of a metastable adatom, and the barrier to that reaction wasn't calculated.", "A barrier this small isn't resolved, and says only that the surface is flat to within about 0.01 eV."]}, "run_times": ["r²SCAN+rVV10 relaxation of a clean slab (128 atoms): 45 s on 16 vCPUs (AMD EPYC).", "search for sites and paths on the learned potential PET-MAD-S v1.6.0 (129 atoms): 180 s on 16 vCPUs (AMD EPYC).", "r²SCAN+rVV10 single points that steer the search in the DFT code, 11 runs (129 atoms): 12 to 54 s each on one H100.", "search for sites and paths on the learned potential PET-MAD-S v1.6.0, corrected to the DFT points so far, 7 runs (129 atoms): 220 to 553 s each on 16 vCPUs (AMD EPYC, Intel Xeon).", "r²SCAN+rVV10 points that settle a minimum, and its search for lower states, in the DFT code, 7 runs (129 atoms): 56 to 324 s each on one H100.", "r²SCAN+rVV10 points that settle a saddle, and its search for lower states, in the DFT code, 7 runs (129 atoms): 82 to 804 s each on one H100.", "search for sites between the caps, on the learned potential PET-MAD-S v1.6.0 (129 atoms): 69 s on 16 vCPUs (Intel Xeon).", "search for sites between the caps, on the learned potential PET-OMat-S v1.0.0 (129 atoms): 60 s on 16 vCPUs (AMD EPYC).", "r²SCAN+rVV10 single point of a clean slab, with the search for lower states, in the DFT code (128 atoms): 45 s on 16 vCPUs (AMD EPYC).", "r²SCAN+rVV10 states of a free atom in the DFT code (1 atoms): 75 s on 8 vCPUs (AMD EPYC).", "r²SCAN+rVV10 single point of a clean slab, for its band edges, in the DFT code (128 atoms): 9 s on one H200.", "rev-vdW-DF2 relaxation of a clean slab, 2 runs (128 atoms): 20 to 63 s each on 16 vCPUs (AMD EPYC).", "rev-vdW-DF2 points that settle a minimum, and its search for lower states, in the DFT code, 3 runs (129 atoms): 34 to 53 s each on one H100.", "PBEsol relaxation of a clean slab, 2 runs (128 atoms): 10 to 36 s each on 16 vCPUs (AMD EPYC).", "PBEsol points that settle a minimum, and its search for lower states, in the DFT code, 3 runs (129 atoms): 43 to 61 s each on one H100.", "r²SCAN+rVV10 single points for the adatom's vibrations in the DFT code, 2 runs (129 atoms): 48 to 52 s each on one H100.", "rev-vdW-DF2 single point of a clean slab, with the search for lower states, in the DFT code (128 atoms): 54 s on 16 vCPUs (AMD EPYC).", "rev-vdW-DF2 states of a free atom in the DFT code (1 atoms): 124 s on 8 vCPUs (AMD EPYC).", "rev-vdW-DF2 points that settle a saddle, and its search for lower states, in the DFT code, 2 runs (129 atoms): 70 to 140 s each on one H100.", "PBEsol single point of a clean slab, with the search for lower states, in the DFT code (128 atoms): 37 s on 16 vCPUs (AMD EPYC).", "PBEsol states of a free atom in the DFT code (1 atoms): 69 s on 8 vCPUs (AMD EPYC).", "PBEsol points that settle a saddle, and its search for lower states, in the DFT code, 2 runs (129 atoms): 60 to 114 s each on one H100.", "HSE06+D3(BJ) single point of a clean slab, with the search for lower states, in the DFT code (128 atoms): 29 s on one H200.", "HSE06+D3(BJ) states of a free atom in the DFT code (1 atoms): 41 s on 8 vCPUs (AMD EPYC).", "HSE06+D3(BJ) single point of a clean slab, for its band edges, in the DFT code (128 atoms): 12 s on one H200.", "HSE06+D3(BJ) single points, with the search for lower states, in the DFT code (129 atoms): 209 s on one H100."]}